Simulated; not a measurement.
{"formula": "FeCu3Al4", "space_group": "P4/mmm", "property": "orbital make-up of the electronic states", "method": {"name": "r²SCAN, with Löwdin's projections of the states", "program": "our DFT code", "known_error": "In our tests on 61 crystals, our DFT code and VASP agreed within 0.05 eV on a centre and 1 point on a share nine times in ten, but another choice of orbitals often changes a share by 10 to 60% of itself, and typically moves a centre by 0.1 eV, or by 0.3 for an early metal's d and 0.7 for a metal's p."}, "notes": ["Our DFT code projects the states on free atoms' orbitals, made orthogonal by Löwdin's method, and our own script averages over energy, so counts and shares are approximate.", "A shell's centre is the mean energy of the middle 80% of its filled states, over all its element's atoms, and its marks are the means around their 10% and 90% points. Its count includes its share of the bonds, so a formally empty shell has one too.", "Energies are from the Fermi level, and states are counted down to −12 eV, or −17 for Al 3p. A shell may have gaps between its marks, so its centre is a mean and needn't be a level. Weight in a distant band can pull a mark far out, and the centre too.", "Densities of states are of both spins, and are converged to about 5%, except beside narrow peaks and in dips. Those at the Fermi level are averaged over about 0.1 eV, so beside a steep edge they take in its tail.", "The rest of the states lies in shells that aren't named, such as most elements' outer s, or in no orbital, as between the atoms. Most metals' empty p shells aren't projected on, so their neighbours' counts and shares take in part of that weight.", "The remaining notes are on the crystal's structure and ground state.", "r²SCAN puts the magnetic metals Cr, Fe and Co too low in energy beside many of their compounds, so one that has been made can seem unstable, most of all where that element is among its competing phases.", "r²SCAN can give a metal moments that are too large, or that the real one lacks, and can choose the wrong order."], "structure": {"cell": {"a": 2.912, "c": 11.874}, "sites": [["Fe", "1a", 0, 0, 0], ["Cu", "1b", 0, 0, 0.5], ["Cu", "2g", 0, 0, 0.2438], ["Al", "2h", 0.5, 0.5, 0.1122], ["Al", "2h", 0.5, 0.5, 0.3703]], "relaxed_in": "r²SCAN", "starting_structure": "a calculated one from the Alexandria database"}, "values": {"filled_shells": {"Fe 3d": {"electrons_per_atom": 7.2, "centre_eV": -1.59, "lower_mark_eV": -3.7, "upper_mark_eV": -0.5}, "Cu 3d": {"electrons_per_atom": 9.7, "centre_eV": -4.37, "lower_mark_eV": -5.5, "upper_mark_eV": -3.2}, "Al 3p": {"electrons_per_atom": 2.5, "centre_eV": -4.55, "lower_mark_eV": -8.7, "upper_mark_eV": -1.1}}, "states_at_the_fermi_level_per_eV_per_atom": 0.2, "mean_states_per_eV_per_atom_in_ranges_from_the_fermi_level": {"−1.5 to 0 eV": 0.51, "−0.3 to 0 eV": 0.28, "0 to 0.3 eV": 0.2, "0 to 1.5 eV": 0.31}, "shares_at_the_fermi_level_percent": {"Al 3p": 37, "Fe 3d": 25, "Cu 3d": 9, "the rest": 29}, "states_at_the_fermi_level_per_eV_per_atom_of_its_element": {"Fe 3d": 0.41, "Cu 3d": 0.05, "Al 3p": 0.15}}, "ground_state": {"method": "r²SCAN", "program": "our DFT code", "energy_above_hull_meV_per_atom": 27, "magnetic_order": "antiferromagnetic"}, "notes_on_the_results": {"notes": ["Within 1.5 eV of the Fermi level the density of states, per eV and atom and averaged over about 0.1 eV, is highest (0.88) at −0.60 eV. Within 1.5 eV of the Fermi level it is lowest (0.19) at +0.10 eV."]}, "run_times": {"this_property": ["Our DFT code, r²SCAN single point with density of states (16 atoms, 243 k-points, 1,536-point k-mesh for the density of states, spin-polarised): 32 s on 16 vCPUs (AMD EPYC)."]}}